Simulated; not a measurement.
{"formula": "CsGaHP3O10", "space_group": "C2", "property": "orbital make-up of the electronic states", "method": {"name": "r²SCAN, with Löwdin's projections of the states", "program": "our DFT code", "known_error": "In our tests on 61 crystals, our DFT code and VASP agreed within 0.05 eV on a centre and 1 point on a share nine times in ten, but another choice of orbitals often changes a share by 10 to 60% of itself, and typically moves a centre by 0.1 eV, or by 0.3 for an early metal's d and 0.7 for a metal's p."}, "notes": ["Our DFT code projects the states on free atoms' orbitals, made orthogonal by Löwdin's method, and our own script averages over energy, so counts and shares are approximate.", "A shell's centre is the mean energy of the middle 80% of its filled states, over all its element's atoms, and its marks are the means around their 10% and 90% points. Its count includes its share of the bonds, so a formally empty shell has one too.", "What a shell has below the lowest energy that is counted, as in the 2s bands of N, O and F, is left out, so its count can be short.", "Energies are from the valence-band top, and states are counted down to −12 eV, or −17 for Cs 5p and Ga 4s. A shell may have gaps between its marks, so its centre is a mean and needn't be a level. Weight in a distant band can pull a mark far out, and the centre too.", "The shares of the highest filled and the lowest empty state are means over any states that are degenerate with them. Those within 0.3 eV can differ, since a flatter band nearby can outweigh that state.", "The empty d shell of Cs isn't projected on, so the other atoms' shares take in part of that weight.", "These states are calculated without spin–orbit coupling, which would split Cs 5p.", "The remaining notes are on the crystal's structure and ground state.", "The gap in r²SCAN is typically 20 to 30% too narrow, by our tests."], "caution": "Some of these results are doubtful; see the notes after them.", "structure": {"cell": {"a": 9.066, "b": 8.756, "c": 6.23, "beta": 111.88}, "sites": [["Cs", "2a", 0, 0, 0], ["Ga", "2b", 0, 0.6645, 0.5], ["H", "2b", 0, 0.2541, 0.5], ["P", "2a", 0, 0.5678, 0], ["P", "4c", 0.1819, 0.3831, 0.3946], ["O", "4c", 0.0517, 0.6603, 0.8383], ["O", "4c", 0.0596, 0.2568, 0.3579], ["O", "4c", 0.1431, 0.4581, 0.1384], ["O", "4c", 0.1494, 0.8297, 0.534], ["O", "4c", 0.1658, 0.5103, 0.5495]], "relaxed_in": "r²SCAN", "starting_structure": "a measured one from the Crystallography Open Database"}, "values": {"filled_shells": {"Cs 5p": {"electrons_per_atom": 6.0, "centre_eV": -5.35, "lower_mark_eV": -5.6, "upper_mark_eV": -4.2}, "Ga 4s": {"electrons_per_atom": 0.5, "centre_eV": -7.56, "lower_mark_eV": -9.4, "upper_mark_eV": -4.1}, "Ga 4p": {"electrons_per_atom": 0.8, "centre_eV": -5.34, "lower_mark_eV": -7.3, "upper_mark_eV": -2.4}, "H 1s": {"electrons_per_atom": 0.4, "centre_eV": -7.18, "lower_mark_eV": -9.1, "upper_mark_eV": -4.7}, "P 3p": {"electrons_per_atom": 1.1, "centre_eV": -5.42, "lower_mark_eV": -9.2, "upper_mark_eV": -2.1}, "O 2p": {"electrons_per_atom": 5.0, "centre_eV": -2.86, "lower_mark_eV": -7.1, "upper_mark_eV": -0.6}}, "shares_within_0.3_eV_of_the_valence_band_top_percent": {"O 2p": 98, "the rest": 2}, "shares_within_0.3_eV_of_the_conduction_band_bottom_percent": {"Ga 4s": 20, "O 2p": 5, "P 3p": 2, "H 1s": 1, "Ga 4p": 1, "the rest": 72}, "shares_of_the_highest_filled_state_percent": {"O 2p": 98, "the rest": 2}, "shares_of_the_lowest_empty_state_percent": {"Ga 4s": 19, "O 2p": 3, "P 3p": 1, "H 1s": 1, "the rest": 75}}, "ground_state": {"method": "r²SCAN", "program": "our DFT code", "energy_above_hull_meV_per_atom": 0, "magnetic_order": "none"}, "notes_on_the_results": {"notes": ["The highest energy at which Cs 5p holds most of the states is −5.28 eV, with no empty range between that and the next filled states.", "The rest of the states lies in shells that aren't named, such as most elements' outer s, or in no orbital, as between the atoms. At the conduction-band bottom it is so large that the named shells are a poor description. Most metals' empty p shells aren't projected on, so their neighbours' counts and shares take in part of that weight."]}, "run_times": {"this_property": ["Our DFT code, r²SCAN single point with density of states (16 atoms, 80 k-points, 810-point k-mesh for the density of states): 71 s on 16 vCPUs (Intel Xeon)."]}}